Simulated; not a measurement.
{"formula": "Rb2CeO3", "space_group": "C2/m", "property": "Bader charges", "method": {"name": "r²SCAN, with Bader's analysis of the density", "program": "our DFT code", "known_error": "In our tests on over 100 crystals, our DFT code's and VASP's mean charges of an element differed by 0.01 e in the median, and by about 0.3 e at most, in perchlorates, where our DFT code's match a calculation with all the electrons."}, "notes": ["A Bader charge is not an oxidation state: in a salt it's usually smaller, and in an alloy it also counts how the atoms share the space.", "Our own script averages the atoms' charges, and gives any maximum of the density on a bond between two like atoms of a non-metal or metalloid to those atoms.", "The remaining notes are on the crystal's structure and ground state.", "The gap in r²SCAN is typically 20 to 30% too narrow, by our tests."], "caution": "The crystal's structure or ground state is in some doubt; see the notes after the results.", "structure": {"cell": {"a": 6.376, "b": 10.998, "c": 6.913, "beta": 108.3}, "sites": [["Rb", "2a", 0, 0, 0], ["Rb", "2d", 0, 0.5, 0.5], ["Rb", "4g", 0, 0.3446, 0], ["Ce", "4h", 0, 0.1671, 0.5], ["O", "4i", 0.1664, 0, 0.6838], ["O", "8j", 0.2354, 0.1993, 0.3127]], "relaxed_in": "r²SCAN", "starting_structure": "a calculated one from the Materials Project"}, "values": {"mean_charges_e": {"Rb": 0.81, "Ce": 2.28, "O": -1.3}, "mean_basin_volumes_Å3": {"Rb": 24.6, "Ce": 16.6, "O": 16.4}}, "ground_state": {"method": "r²SCAN", "program": "our DFT code", "energy_above_hull_meV_per_atom": 0, "magnetic_order": "none"}, "notes_on_the_results": {"notes": ["The remaining notes are on the crystal's structure and ground state.", "Only estimates put some other structures of this formula higher, so one may still be lower. They rest partly on a stored DFT result in our DFT code's r²SCAN+rVV10, shifted by a fit to the scale of our DFT code's r²SCAN, and partly on structures that a learned potential relaxed, and DFT didn't."]}, "run_times": {"this_property": ["Our DFT code, r²SCAN single point with Bader charges (12 atoms, 180 k-points): 24 s on 4 vCPUs (AMD EPYC)."]}}